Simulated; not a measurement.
{"formula": "TiSi", "space_group": "Pnma", "property": "lattice thermal conductivity", "of": {"temperature_K": 300}, "method": {"name": "the phonons' Boltzmann equation with three-phonon, four-phonon and isotope scattering but none by electrons, and wave-like tunnelling between branches, on forces from r²SCAN", "program": "The DFT code, phono3py 4.13 and FourPhonon 1.3, with our own scripts for the force constants", "known_error": "In our test on six metals, against the lattice's part in published calculations that have the electrons' scattering, three came within 15% and three were about 2 to 4 times too high, and four carbides and nitrides that we checked for their high values were 4 to 9 times too high."}, "notes": ["The conductivity is a mean over directions, for the perfect lattice as it is at 0 K, whether or not that survives to this temperature.", "The force constants were fitted to the forces in 140 randomly displaced supercells, without the long-range forces of Born charges, which need a gap.", "In r²SCAN the crystal has no gap, or one of under 0.1 eV. Heat that electrons carry, which is most of a good metal's, is left out, and so is their scattering of phonons. In our test, InAs, InSb and black phosphorus, whose calculated gaps are under 0.1 eV, came within 13% of their measured conductivities. Cu, TiC and θ-TaN came within 15% of the lattice's part in published calculations that have that scattering, but W was 4 times as high. Al was about 2 to 3.5 times as high as published even without it.", "The strongest bonds set the cubic forces' share, which says little of a loosely held atom.", "The carriers' medians are weighted by the heat that each mode carries, and that of the free path needn't be the product of the other two. These medians follow whichever modes still carry the heat, so more scattering can raise them.", "Branches are counted from the lowest at each wavevector.", "The phonons' mesh has 1,485 wavevectors, and a listed mode's share of the heat is that of all its equivalent wavevectors together. The modes nearest Γ also stand for the longer waves that the mesh misses, so their shares, and those of the lowest frequencies, depend on the mesh.", "The grains' walls are taken to scatter every phonon.", "The heat capacity and the diffusivity too are the vibrations' alone.", "The supercells' electrons are smeared by 0.2 eV, which weakens any anomaly that comes from the Fermi surface.", "Wavevectors q are in the reciprocal axes of the conventional cell."], "values": {"conductivity_W_per_m_K": 28, "conductivity_by_axis_W_per_m_K": {"a": 26, "b": 31, "c": 27}, "isotopically_pure_conductivity_W_per_m_K": 30, "conductivity_in_100_nm_grains_W_per_m_K": 17, "lattice_thermal_diffusivity_mm2_per_s": 12, "isochoric_heat_capacity_MJ_per_m3_K": 2.36, "heat_carriers": {"median_free_path_nm": 55, "median_speed_km_per_s": 4.3, "median_lifetime_ps": 12, "percent_of_heat_capacity_that_carries_half_the_heat": 2.5}, "frequency_below_which_heat_is_carried_cm-1": {"50%": 130, "90%": 229}, "percent_of_heat_by_frequency_cm-1": {"0 to 50": 12, "50 to 100": 24, "100 to 150": 25, "150 to 200": 22, "200 to 250": 9, "250 to 300": 2, "over 300": 5}, "percent_of_heat_by_branch": {"1": 26, "2": 20, "3": 28, "4": 6, "5": 5, "6": 2, "7 to 24": 13}, "modes_that_carry_the_most_heat": [{"branch": 3, "at": "q = (1/9, 0, 0)", "equivalent_wavevectors": 2, "frequency_cm-1": 42, "speed_km_per_s": 7.2, "lifetime_ps": 160, "percent_of_heat": 2.4}, {"branch": 3, "at": "q = (0, 1/15, 1/11)", "equivalent_wavevectors": 4, "frequency_cm-1": 70, "speed_km_per_s": 7.9, "lifetime_ps": 63, "percent_of_heat": 2.2}, {"branch": 3, "at": "q = (1/9, 0, 1/11)", "equivalent_wavevectors": 4, "frequency_cm-1": 67, "speed_km_per_s": 8.0, "lifetime_ps": 48, "percent_of_heat": 1.6}, {"branch": 3, "at": "q = (1/9, 1/15, 1/11)", "equivalent_wavevectors": 8, "frequency_cm-1": 86, "speed_km_per_s": 8.1, "lifetime_ps": 23, "percent_of_heat": 1.4}, {"branch": 3, "at": "q = (0, 1/15, 0)", "equivalent_wavevectors": 2, "frequency_cm-1": 49, "speed_km_per_s": 7.9, "lifetime_ps": 70, "percent_of_heat": 1.4}, {"branch": 3, "at": "q = (0, 0, 1/11)", "equivalent_wavevectors": 2, "frequency_cm-1": 52, "speed_km_per_s": 8.5, "lifetime_ps": 56, "percent_of_heat": 1.3}, {"branch": 1, "at": "q = (1/9, 1/15, 1/11)", "equivalent_wavevectors": 8, "frequency_cm-1": 44, "speed_km_per_s": 4.4, "lifetime_ps": 62, "percent_of_heat": 1.1}, {"branch": 2, "at": "q = (0, 0, 1/11)", "equivalent_wavevectors": 2, "frequency_cm-1": 29, "speed_km_per_s": 4.8, "lifetime_ps": 140, "percent_of_heat": 1.1}], "heat_capacity_weighted_anharmonic_linewidth_percent_of_frequency": 0.36, "cubic_forces_at_classical_thermal_displacements_percent_of_harmonic": 13, "four_phonon_percent_of_heat_carrying_phonons_scattering": 2, "tunnelling_percent_of_conductivity": 0}, "measured": ["Measured: thermal conductivity 17.2 W/(m K) (298 K).", "Measured: thermal conductivity 16.8 W/(m K) (293 K)."], "structure": {"cell": {"a": 6.513, "b": 3.628, "c": 4.99}, "sites": [["Ti", "4c", 0.1759, 0.25, 0.1282], ["Si", "4c", 0.044, 0.25, 0.6449]], "relaxed_in": "r²SCAN", "starting_structure": "a calculated one from the Materials Project"}, "ground_state": {"method": "r²SCAN", "program": "dft", "energy_above_hull_meV_per_atom": 0, "magnetic_order": "none"}, "notes_on_the_results": {"notes": ["The conductivity would be 2% higher without four-phonon scattering, and 1% lower in the relaxation-time approximation.", "Our own correction for the longest sound waves, which phono3py's mesh samples poorly, gives 8% of the conductivity.", "A separate calculation of its harmonic spectrum, by frozen waves, found no imaginary mode at its own wavevectors."]}, "run_times": {"this_property": ["Drawing of randomly displaced supercells: 2 s on 4 vCPUs (AMD EPYC).", "r²SCAN single point, 144 runs: from 7 s (24 atoms, 42 k-points) to 93 s (40 atoms, 80 k-points) on 16 vCPUs, summing to 50 min.", "phono3py and FourPhonon, phonon Boltzmann transport with three-phonon scattering and randomly sampled four-phonon processes, after a fit of force constants to given forces (8 atoms, 1,485 three-phonon q-points): 5.1 min on 16 vCPUs (AMD EPYC).", "Together these used 15 vCPU-hours."]}}